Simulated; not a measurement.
{"formula": "La2Rh2H5", "space_group": "Imma", "property": "Bader charges", "method": {"name": "r²SCAN, with Bader's analysis of the density", "program": "our DFT code", "known_error": "In our tests on over 100 crystals, our DFT code's and VASP's mean charges of an element differed by 0.01 e in the median, and by about 0.3 e at most, in perchlorates, where our DFT code's match a calculation with all the electrons."}, "notes": ["Sites are numbered by element in the order of the structure's list, and are given only where an element's atoms differ by 0.05 e or more.", "A Bader charge is not an oxidation state: in a salt it's usually smaller, and in an alloy it also counts how the atoms share the space.", "Our own script averages the atoms' charges, and gives any maximum of the density on a bond between two like atoms of a non-metal or metalloid to those atoms.", "Electrons between the atoms, as in an electride, count as an atom's unless the density has a maximum there."], "structure": {"cell": {"a": 5.355, "b": 15.054, "c": 5.312}, "sites": [["La", "8h", 0, 0.1285, 0.5027], ["Rh", "4a", 0, 0, 0], ["Rh", "4e", 0, 0.25, 0.9972], ["H", "4c", 0.25, 0.25, 0.25], ["H", "8g", 0.25, 0.501, 0.25], ["H", "8h", 0, 0.1272, 0.9951]], "relaxed_in": "r²SCAN", "starting_structure": "a calculated one from the Alexandria database"}, "values": {"mean_charges_e": {"La": 1.63, "Rh": -0.66, "H": -0.39}, "charges_of_unlike_sites_e": {"Rh1": -0.45, "Rh2": -0.86}, "mean_basin_volumes_Å3": {"La": 20.5, "Rh": 20.0, "H": 5.2}}, "ground_state": {"method": "r²SCAN", "program": "our DFT code", "energy_above_hull_meV_per_atom": 27, "magnetic_order": "none"}, "run_times": {"this_property": ["Our DFT code, r²SCAN single point with Bader charges (18 atoms, 400 k-points): 14 s on 16 vCPUs (Intel Xeon)."]}}